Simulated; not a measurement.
{"formula": "K2TcI6", "space_group": "P2_1/c", "property": "magnetic ground state among collinear orders", "method": {"name": "r²SCAN+rVV10", "program": "dft", "known_error": "On insulators without a U in our tests, it told rightly whether a magnet has a net moment or is an antiferromagnet in 124 of 135, missed measured ordered moments by 0.4 μB on average, and gave an order to 9 of 22 that really have none. Its competing phases and elements may have used one too. Put on one zero, their energies agreed within 0.13 meV per atom in nine of ten, but about one magnetic run in fifty ended in another state."}, "notes": ["The moments are spins alone, and a site's is that within a sphere whose radius is about 0.4 of its atom's shortest bond. That holds only a third to three quarters of a 4d or 5d ion's spin.", "The values with spin–orbit coupling rest on a further run, with no atom moved and the spins started along c. All the others leave it out.", "Without a U, the gap in r²SCAN+rVV10 of a compound with moments on an open d shell can be several times too narrow.", "With spin–orbit coupling a gap in r²SCAN+rVV10 is usually too narrow, so it needn't be nearer the real one than the gap without."], "caution": "Some of these results are doubtful; see the notes after them.", "structure": {"cell": {"a": 7.715, "b": 7.965, "c": 13.52, "beta": 124.19}, "sites": [["K", "4e", 0.2777, 0.0705, 0.7508], ["Tc", "2a", 0, 0, 0], ["I", "4e", 0.1696, 0.501, 0.7408], ["I", "4e", 0.2216, 0.7128, 0.0288], ["I", "4e", 0.3259, 0.1943, 0.0361]], "relaxed_in": "r²SCAN+rVV10", "starting_structure": "a measured one from the Crystallography Open Database"}, "values": {"magnetic_order": "antiferromagnetic", "kind_of_order_is_decided_in_this_method": true, "net_moment_μB_per_formula_unit": 0.0, "site_moments_μB": {"Tc": [2.36, -2.36]}, "with_spin_orbit": {"sizes_of_spin_moments_μB": {"Tc": 2.35}}, "without_it_on_the_same_k_points": {"sizes_of_spin_moments_μB": {"Tc": 2.37}}, "list_of_orders": [{"order": "the ground state's order (spins opposed in none of the Tc–Tc pairs at 7.72 Å and all at 7.85 Å)", "energy_meV_per_magnetic_atom": -9.3}, {"order": "spins opposed in all of the Tc–Tc pairs at 7.72 Å and half at 7.85 Å", "energy_meV_per_magnetic_atom": -8.6}, {"order": "spins opposed in none of the Tc–Tc pairs at 7.72 Å and half at 7.85 Å", "energy_meV_per_magnetic_atom": -6.8}, {"order": "spins opposed in all of the Tc–Tc pairs at 7.72 Å and all at 7.85 Å", "energy_meV_per_magnetic_atom": -6.8}, {"order": "parallel spins", "energy_meV_per_magnetic_atom": 0}]}, "ground_state": {"method": "r²SCAN+rVV10", "program": "dft", "energy_above_hull_meV_per_atom": 0}, "notes_on_the_results": {"notes": ["By their coarse meshes of k-points, the list's energies can be several meV off.", "An estimate puts this formula's other structure higher. It rests on a stored DFT result in the DFT code's r²SCAN, shifted by a fit to the scale of the DFT code's r²SCAN+rVV10. Only the shift depends on a structure that a learned potential relaxed.", "Spins are parallel out to 7.72 Å, and opposed in all of the Tc–Tc pairs at 7.85 Å and in all at 7.90 Å. The spins form alternating (001) layers, 5.6 Å apart. With its spins parallel, the net moment is 3.00 μB per formula unit, which counts the spin outside the spheres too.", "This is the lowest state found from seven collinear starts. The list's distances and energies, per Tc, are from rougher runs with fewer k-points, on the structure relaxed from parallel spins. With the two compared states relaxed and with the full k-points, this state lies 9.6 meV per Tc below parallel spins. The list leaves out further states, from −6.3 up.", "The ground state's band edges weren't searched for again with spin–orbit coupling, so its gap with that may be too wide."]}}